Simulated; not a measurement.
{"formula": "AgHgI", "space_group": "Pm", "property": "electric field gradients and quadrupole couplings", "method": {"name": "r²SCAN+rVV10", "program": "dft", "known_error": "These runs use's own PAW data, which differ from the ground state's."}, "notes": ["The gradients are for atoms at rest. Vzz is the tensor's principal value of largest size. A coupling is the size of eQVzz/h, for the isotope's tabulated quadrupole moment Q (Stone, IAEA, INDC(NDS)-0833, 2021). A site's number counts its element's sites in the structure's order.", "Spin–orbit coupling is left out, which can move the gradients at and beside Hg and I. In our tests it moved some heavy elements' by next to nothing, and Bi's in Bi₂Se₃ by over half.", "The remaining notes are on the crystal's structure and ground state.", "r²SCAN+rVV10 puts Cu's and Ag's filled d levels too high, so such a compound's gap is typically 1 to 2 eV too narrow, and can close.", "With spin–orbit coupling a gap in r²SCAN+rVV10 is usually too narrow, so it needn't be nearer the real one than the gap without."], "caution": "Some of these results are doubtful; see the notes after them.", "values": {"sites": {"Ag1": {"Vzz_1e21_V_per_m2": 7.43, "asymmetry": 0.53}, "Ag2": {"Vzz_1e21_V_per_m2": 4.85, "asymmetry": 0.97}, "Hg1": {"Vzz_1e21_V_per_m2": 3.92, "asymmetry": 0.28, "Vzz_axis": "at 68° to its shortest bond (to Ag)", "isotope": "201Hg", "quadrupole_coupling_size_MHz": 36.6, "highest_NQR_line_MHz": 18.6}, "Hg2": {"Vzz_1e21_V_per_m2": -9.05, "asymmetry": 0.46, "Vzz_axis": "at 38° to its shortest bond (to Ag)", "isotope": "201Hg", "quadrupole_coupling_size_MHz": 84.7, "highest_NQR_line_MHz": 43.8}, "I1": {"Vzz_1e21_V_per_m2": 19.2, "asymmetry": 0.1, "isotope": "127I", "quadrupole_coupling_size_MHz": 320, "highest_NQR_line_MHz": 95.7}, "I2": {"Vzz_1e21_V_per_m2": 15.1, "asymmetry": 0.2, "isotope": "127I", "quadrupole_coupling_size_MHz": 252, "highest_NQR_line_MHz": 74.9}}}, "structure": {"cell": {"a": 6.247, "b": 4.18, "c": 7.252, "beta": 109.03}, "sites": [["Ag", "1a", 0, 0, 0], ["Ag", "1b", -0.3265, 0.5, 0.4244], ["Hg", "1a", 0.4801, 0, 0.616], ["Hg", "1b", 0.1795, 0.5, 0.2976], ["I", "1a", 0.6271, 0, 0.1355], ["I", "1b", 0.0633, 0.5, 0.7517]], "relaxed_in": "r²SCAN+rVV10", "starting_structure": "a calculated one from the Alexandria database"}, "ground_state": {"method": "r²SCAN+rVV10", "program": "dft", "energy_above_hull_meV_per_atom": 65, "magnetic_order": "none"}, "notes_on_the_results": {"notes": ["We haven't compared a gradient at Hg1 and Hg2 with measurement, so the known error doesn't cover it.", "Where the asymmetry is near 1, Vzz's sign and axis say little.", "The remaining notes are on the crystal's structure and ground state.", "The crystal's relaxation moved far from the starting structure."]}, "run_times": {"this_property": ["r²SCAN+rVV10 single point with electric field gradients (6 atoms, 240 k-points): 48 s on 4 vCPUs (Intel Xeon)."]}}